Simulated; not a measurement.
{"material": "amorphous Hf₀.₉Y₀.₁O₁.₉₅ on Ge", "family": "amorphous insulators on silicon, germanium and other cubic channels", "design": {"channel": "Ge", "host": "Hf", "guest": "Y", "share": 0.1, "nitrogen": 0}, "what": "one periodic stack of amorphous Hf₀.₉Y₀.₁O₁.₉₅ and Ge(001), with two interfaces", "formula": "Hf37Y4Ge88O96", "method": "A stack is periodic, with two abrupt interfaces on Ge(001), and has no native oxide, interlayer, hydrogen or fixed charge. The insulator has just enough extra anions to take the electrons of the faces' cut bonds. The insulator was melted and quenched between the faces by the learned potential PET-MAD, with every mass set to 25 u, under restraints that keep the channel whole, its back bonds free of anions, the anions apart and the film unpolarised. Then r²SCAN relaxed it for up to about eight steps at one k-point, with the channel's inner planes held, and lined up the two sides by the potentials at their atoms. The insulator's edges are medians over 6 cells of the glass alone, which PET-MAD quenched and r²SCAN relaxed. They are from PBE0 with 1/ε∞ of exact exchange, in one snapshot of PET-MAD's zero-point and 300 K vibrations. The channel's edges are HSE06's at r²SCAN's lattice, with the valence edge raised as spin–orbit coupling raises r²SCAN's. The code is our DFT code, but for the channel's lattice and spin–orbit shift and the glass's ε∞, which are VASP's.", "check_against_measurements": {"summary": "This method failed its check, against internal photoemission from one group on 12 channels and photoemission from seven groups on silicon. Between channels, a change in the insulator's conduction edge over the channel's valence edge was 0.68 eV off (root mean square), where 0.5 was allowed and predicting no change gives 0.70. A change of insulator was 0.69 eV off for electrons, against 0.64, and 0.87 for holes, against 0.92. Without silica, both were about twice as far off as predicting no change. Against internal photoemission, the conduction edges of insulators other than silica lay 0.5 eV too low on silicon, on average, and 0.5 eV too high on germanium. Barriers for holes were 0.7 eV too high on average, and Al₂O₃'s and HfO₂'s on silicon 0.9 to 2.3 eV too high. Nine of the alloy channels weren't compared, SiGe among them. The channel's gap, which the barrier for electrons subtracts, is unchecked, as are the density, the permittivity and the bonds.", "properties": {}}, "caveats": ["The potential feels no long-range field, and it sets where the ions near the interface end up, and so the interface's dipole. Melting eight pairs again in r²SCAN moved their mean barriers by up to 0.7 eV, and the standard errors leave that out.", "A stack has a gap if r²SCAN gives it over 0.3 eV at its one k-point. The others are averaged in, and the mean is unsound if they are the majority.", "By our own rule, a cell is partly crystallised if its cations' strongest Bragg peak is over half a perfect crystal's. Glassy ones have 0.15 to 0.4 of it, and some lie between.", "The hybrid's gaps of these glasses can miss those of real films by about 2 eV either way. Silica's is 9.9 eV against a measured 8.9 (Afanas'ev and Stesmans, 2000)."], "against_photoemission": "This very pair wasn't compared. In the check's HfO₂ on Ge, the insulator's conduction edge over the channel's valence edge is 0.52 eV above one group's measured value, and the barrier for holes is within 0.1 eV of what follows from that group's gap of the insulator. This design may miss by another amount.", "this_stack": {"electron_barrier_ev": 2.758, "hole_barrier_ev": 2.791, "r2scan_gap_at_one_k_point_ev": 0.9}, "mean_of_all_stacks": {"electron_barrier_ev": 2.631, "hole_barrier_ev": 2.916, "percent_with_a_gap": 80.0}, "partly_crystallised": false, "strongest_bragg_peak_of_the_cations": 0.335, "mean_atom_of_the_channel_faces": {"bonds_to_insulator_anions": 2.125, "bonds_to_insulator_cations": 0.0, "bonds_along_the_face": 0.0, "share_with_under_four_bonds": 0.0}, "largest_force_left_ev_angstrom": 0.085, "quench_ps": 13.8, "structure_from_learned_potential": {"lattice_angstrom": [[11.361, 0.0, 0.0], [0.0, 11.361, 0.0], [0.0, 0.0, 30.451]], "sites_fractional": [["Ge", 0.9853, 0.9699, 0.4743], ["Ge", 0.268, 0.2779, 0.4717], ["Ge", 0.9675, 0.504, 0.4691], ["Ge", 0.2801, 0.745, 0.4597], ["Ge", 0.4716, 0.9856, 0.466], ["Ge", 0.7865, 0.2771, 0.4756], ["Ge", 0.489, 0.4763, 0.465], ["Ge", 0.7703, 0.7645, 0.4636], ["Ge", 0.1164, 0.3796, 0.4262], ["Ge", 0.3659, 0.1305, 0.4213], ["Ge", 0.1239, 0.867, 0.4232], ["Ge", 0.3921, 0.6152, 0.4138], ["Ge", 0.631, 0.3587, 0.4235], ["Ge", 0.8886, 0.1281, 0.4269], ["Ge", 0.6237, 0.8793, 0.4225], ["Ge", 0.8721, 0.6293, 0.4149], ["Ge", 0.0037, 0.2506, 0.3757], ["Ge", 0.2447, 0.9991, 0.3754], ["Ge", 0.0037, 0.7508, 0.3724], ["Ge", 0.245, 0.4971, 0.3747], ["Ge", 0.4997, 0.2461, 0.3744], ["Ge", 0.753, 0.0079, 0.3773], ["Ge", 0.5082, 0.7549, 0.3721], ["Ge", 0.7444, 0.4953, 0.3743], ["Ge", 0.125, 0.125, 0.3264], ["Ge", 0.375, 0.375, 0.3264], ["Ge", 0.125, 0.625, 0.3264], ["Ge", 0.375, 0.875, 0.3264], ["Ge", 0.625, 0.125, 0.3264], ["Ge", 0.875, 0.375, 0.3264], ["Ge", 0.625, 0.625, 0.3264], ["Ge", 0.875, 0.875, 0.3264], ["Ge", 0.0, 0.0, 0.2798], ["Ge", 0.25, 0.25, 0.2798], ["Ge", 0.0, 0.5, 0.2798], ["Ge", 0.25, 0.75, 0.2798], ["Ge", 0.5, 0.0, 0.2798], ["Ge", 0.75, 0.25, 0.2798], ["Ge", 0.5, 0.5, 0.2798], ["Ge", 0.75, 0.75, 0.2798], ["Ge", 0.125, 0.375, 0.2332], ["Ge", 0.375, 0.125, 0.2332], ["Ge", 0.125, 0.875, 0.2332], ["Ge", 0.375, 0.625, 0.2332], ["Ge", 0.625, 0.375, 0.2332], ["Ge", 0.875, 0.125, 0.2332], ["Ge", 0.625, 0.875, 0.2332], ["Ge", 0.875, 0.625, 0.2332], ["Ge", 0.0, 0.25, 0.1865], ["Ge", 0.25, 0.0, 0.1865], ["Ge", 0.0, 0.75, 0.1865], ["Ge", 0.25, 0.5, 0.1865], ["Ge", 0.5, 0.25, 0.1865], ["Ge", 0.75, 0.0, 0.1865], ["Ge", 0.5, 0.75, 0.1865], ["Ge", 0.75, 0.5, 0.1865], ["Ge", 0.125, 0.125, 0.1399], ["Ge", 0.375, 0.375, 0.1399], ["Ge", 0.125, 0.625, 0.1399], ["Ge", 0.375, 0.875, 0.1399], ["Ge", 0.625, 0.125, 0.1399], ["Ge", 0.875, 0.375, 0.1399], ["Ge", 0.625, 0.625, 0.1399], ["Ge", 0.875, 0.875, 0.1399], ["Ge", 0.0036, 0.9991, 0.0927], ["Ge", 0.2512, 0.2497, 0.0946], ["Ge", 0.9954, 0.5048, 0.0927], ["Ge", 0.2552, 0.7492, 0.0904], ["Ge", 0.5, 0.0041, 0.0932], ["Ge", 0.7579, 0.249, 0.0898], ["Ge", 0.5065, 0.4982, 0.0909], ["Ge", 0.7533, 0.7503, 0.0915], ["Ge", 0.1293, 0.3805, 0.0521], ["Ge", 0.3773, 0.1314, 0.0473], ["Ge", 0.1361, 0.8863, 0.0448], ["Ge", 0.3884, 0.6277, 0.0434], ["Ge", 0.6402, 0.3825, 0.0424], ["Ge", 0.8932, 0.1274, 0.0437], ["Ge", 0.6371, 0.891, 0.0478], ["Ge", 0.8854, 0.6354, 0.0419], ["Ge", 0.0408, 0.2454, 0.0016], ["Ge", 0.2762, 0.9976, 0.9951], ["Ge", 0.0112, 0.7714, 0.9967], ["Ge", 0.2367, 0.5108, 0.0037], ["Ge", 0.5032, 0.2551, 0.0028], ["Ge", 0.7838, 0.9862, 0.997], ["Ge", 0.5114, 0.7746, 0.0011], ["Ge", 0.739, 0.5387, 0.993], ["O", 0.0479, 0.7805, 0.9384], ["O", 0.441, 0.1427, 0.7158], ["Hf", 0.177, 0.1526, 0.9043], ["O", 0.3447, 0.9223, 0.711], ["O", 0.6714, 0.3777, 0.8227], ["Hf", 0.0692, 0.753, 0.6894], ["O", 0.3643, 0.3974, 0.4896], ["O", 0.2889, 0.0944, 0.6544], ["O", 0.2873, 0.6725, 0.5118], ["O", 0.2301, 0.2238, 0.523], ["Hf", 0.0577, 0.6321, 0.5744], ["Hf", 0.7622, 0.2268, 0.8035], ["Hf", 0.6108, 0.4356, 0.6416], ["O", 0.5951, 0.5883, 0.5967], ["O", 0.7692, 0.5405, 0.9339], ["Hf", 0.3048, 0.4281, 0.7767], ["O", 0.2226, 0.3022, 0.6233], ["Y", 0.9275, 0.91, 0.9044], ["O", 0.4899, 0.4386, 0.7554], ["Hf", 0.7925, 0.1957, 0.6982], ["O", 0.4756, 0.6684, 0.7839], ["Hf", 0.1702, 0.6472, 0.9218], ["O", 0.4228, 0.3484, 0.9687], ["Hf", 0.0452, 0.9456, 0.59], ["Hf", 0.3755, 0.2524, 0.6619], ["Hf", 0.0313, 0.2161, 0.7549], ["O", 0.1585, 0.1828, 0.9707], ["Hf", 0.4242, 0.1703, 0.8458], ["O", 0.0944, 0.9154, 0.6578], ["O", 0.4287, 0.1884, 0.5969], ["O", 0.7281, 0.674, 0.5067], ["O", 0.7393, 0.3124, 0.6514], ["O", 0.9354, 0.3143, 0.706], ["Hf", 0.5797, 0.5294, 0.8007], ["O", 0.0295, 0.5816, 0.5126], ["O", 0.6771, 0.0595, 0.6933], ["O", 0.8666, 0.1327, 0.7585], ["O", 0.086, 0.1146, 0.6026], ["Hf", 0.2464, 0.1553, 0.5828], ["O", 0.5422, 0.9357, 0.6402], ["O", 0.0355, 0.8971, 0.8445], ["O", 0.2289, 0.4641, 0.9479], ["O", 0.5164, 0.0618, 0.5126], ["Hf", 0.0558, 0.4332, 0.8316], ["O", 0.5396, 0.2732, 0.8849], ["O", 0.5529, 0.8235, 0.9449], ["Y", 0.3389, 0.7401, 0.735], ["Y", 0.8638, 0.4907, 0.7419], ["Hf", 0.5277, 0.2682, 0.7496], ["O", 0.7627, 0.0173, 0.9391], ["O", 0.5097, 0.7148, 0.683], ["O", 0.7732, 0.209, 0.5255], ["O", 0.7062, 0.3038, 0.7432], ["Hf", 0.0484, 0.2878, 0.6461], ["Hf", 0.825, 0.6739, 0.643], ["O", 0.5752, 0.8772, 0.7477], ["Hf", 0.6322, 0.6812, 0.9123], ["O", 0.9319, 0.6421, 0.7035], ["Hf", 0.6748, 0.4066, 0.8899], ["O", 0.7177, 0.554, 0.6734], ["O", 0.4125, 0.4472, 0.6309], ["O", 0.6875, 0.5811, 0.8559], ["Hf", 0.32, 0.8174, 0.5527], ["O", 0.3122, 0.2675, 0.8851], ["O", 0.2957, 0.3506, 0.7072], ["O", 0.3809, 0.2629, 0.7928], ["O", 0.993, 0.7232, 0.6276], ["O", 0.922, 0.3298, 0.7949], ["O", 0.2648, 0.0583, 0.8491], ["O", 0.4977, 0.753, 0.8721], ["O", 0.286, 0.7973, 0.8035], ["O", 0.3758, 0.6942, 0.5947], ["O", 0.8563, 0.1188, 0.6433], ["O", 0.192, 0.5394, 0.5928], ["O", 0.7988, 0.7521, 0.8937], ["O", 0.4973, 0.858, 0.5628], ["O", 0.9536, 0.3168, 0.9626], ["O", 0.7859, 0.1575, 0.8639], ["Hf", 0.17, 0.9321, 0.8099], ["O", 0.1382, 0.068, 0.7667], ["O", 0.2789, 0.0199, 0.9358], ["Hf", 0.7116, 0.5421, 0.5484], ["O", 0.8821, 0.9261, 0.5983], ["O", 0.0473, 0.9973, 0.5248], ["O", 0.6756, 0.3828, 0.5796], ["O", 0.1459, 0.6383, 0.9884], ["O", 0.5008, 0.0327, 0.8849], ["O", 0.8937, 0.8807, 0.9815], ["O", 0.5393, 0.5228, 0.5167], ["Hf", 0.1889, 0.0121, 0.7004], ["O", 0.7355, 0.2813, 0.931], ["Hf", 0.6411, 0.1316, 0.9142], ["O", 0.2677, 0.7912, 0.8909], ["Hf", 0.6454, 0.7337, 0.7246], ["O", 0.8697, 0.8683, 0.4863], ["O", 0.2093, 0.5268, 0.8219], ["O", 0.7103, 0.7853, 0.6107], ["Y", 0.371, 0.519, 0.564], ["O", 0.429, 0.4887, 0.8372], ["O", 0.5661, 0.1378, 0.9721], ["Hf", 0.3619, 0.6705, 0.8419], ["O", 0.8645, 0.4121, 0.875], ["O", 0.136, 0.8472, 0.74], ["O", 0.1408, 0.343, 0.7806], ["O", 0.942, 0.3126, 0.5961], ["O", 0.6347, 0.6574, 0.9826], ["O", 0.3075, 0.9894, 0.5707], ["O", 0.0062, 0.095, 0.9071], ["Hf", 0.4058, 0.8899, 0.912], ["Hf", 0.7462, 0.9631, 0.6371], ["Hf", 0.5073, 0.0369, 0.577], ["Hf", 0.7879, 0.2369, 0.5917], ["O", 0.216, 0.6811, 0.6726], ["O", 0.073, 0.2952, 0.8753], ["O", 0.7082, 0.6, 0.7614], ["O", 0.2795, 0.5559, 0.7326], ["O", 0.3743, 0.8707, 0.9815], ["O", 0.5471, 0.5097, 0.9167], ["O", 0.7656, 0.8145, 0.6877], ["O", 0.5354, 0.3149, 0.6814], ["O", 0.364, 0.8717, 0.4847], ["O", 0.0849, 0.451, 0.6664], ["Hf", 0.8704, 0.5959, 0.8705], ["O", 0.8583, 0.5833, 0.5846], ["O", 0.9328, 0.5611, 0.8095], ["O", 0.0891, 0.1637, 0.6944], ["O", 0.1389, 0.7947, 0.5666], ["O", 0.5869, 0.1606, 0.8007], ["O", 0.8394, 0.4265, 0.494], ["O", 0.3304, 0.5913, 0.9009], ["Hf", 0.9106, 0.2536, 0.9047], ["Hf", 0.3862, 0.4221, 0.9108], ["Hf", 0.2476, 0.4991, 0.6672], ["O", 0.0439, 0.5707, 0.8866], ["Hf", 0.5362, 0.7539, 0.617], ["Hf", 0.5096, 0.9852, 0.7038], ["O", 0.6728, 0.0803, 0.5933]]}, "structure_after_r2scan": {"lattice_angstrom": [[11.361, 0.0, 0.0], [0.0, 11.361, 0.0], [0.0, 0.0, 30.451]], "sites_fractional": [["Ge", 0.9774, 0.9645, 0.4738], ["Ge", 0.2583, 0.2738, 0.4699], ["Ge", 0.958, 0.4986, 0.4683], ["Ge", 0.2721, 0.7435, 0.4575], ["Ge", 0.4604, 0.9814, 0.4652], ["Ge", 0.7766, 0.2707, 0.4734], ["Ge", 0.4783, 0.4736, 0.4646], ["Ge", 0.7625, 0.7605, 0.4637], ["Ge", 0.1095, 0.3778, 0.4259], ["Ge", 0.3607, 0.1284, 0.4205], ["Ge", 0.1165, 0.8646, 0.4226], ["Ge", 0.387, 0.6147, 0.4134], ["Ge", 0.6231, 0.3579, 0.4235], ["Ge", 0.8845, 0.125, 0.4266], ["Ge", 0.6171, 0.8773, 0.4236], ["Ge", 0.8659, 0.6275, 0.415], ["Ge", 0.0005, 0.2476, 0.3748], ["Ge", 0.241, 0.9956, 0.3744], ["Ge", 0.999, 0.7471, 0.3716], ["Ge", 0.2417, 0.4949, 0.3741], ["Ge", 0.4963, 0.2438, 0.3736], ["Ge", 0.7489, 0.0043, 0.377], ["Ge", 0.506, 0.753, 0.3717], ["Ge", 0.7409, 0.4926, 0.3737], ["Ge", 0.125, 0.125, 0.3264], ["Ge", 0.375, 0.375, 0.3264], ["Ge", 0.125, 0.625, 0.3264], ["Ge", 0.375, 0.875, 0.3264], ["Ge", 0.625, 0.125, 0.3264], ["Ge", 0.875, 0.375, 0.3264], ["Ge", 0.625, 0.625, 0.3264], ["Ge", 0.875, 0.875, 0.3264], ["Ge", 0.0, 0.0, 0.2798], ["Ge", 0.25, 0.25, 0.2798], ["Ge", 0.0, 0.5, 0.2798], ["Ge", 0.25, 0.75, 0.2798], ["Ge", 0.5, 0.0, 0.2798], ["Ge", 0.75, 0.25, 0.2798], ["Ge", 0.5, 0.5, 0.2798], ["Ge", 0.75, 0.75, 0.2798], ["Ge", 0.125, 0.375, 0.2332], ["Ge", 0.375, 0.125, 0.2332], ["Ge", 0.125, 0.875, 0.2332], ["Ge", 0.375, 0.625, 0.2332], ["Ge", 0.625, 0.375, 0.2332], ["Ge", 0.875, 0.125, 0.2332], ["Ge", 0.625, 0.875, 0.2332], ["Ge", 0.875, 0.625, 0.2332], ["Ge", 0.0, 0.25, 0.1865], ["Ge", 0.25, 0.0, 0.1865], ["Ge", 0.0, 0.75, 0.1865], ["Ge", 0.25, 0.5, 0.1865], ["Ge", 0.5, 0.25, 0.1865], ["Ge", 0.75, 0.0, 0.1865], ["Ge", 0.5, 0.75, 0.1865], ["Ge", 0.75, 0.5, 0.1865], ["Ge", 0.125, 0.125, 0.1399], ["Ge", 0.375, 0.375, 0.1399], ["Ge", 0.125, 0.625, 0.1399], ["Ge", 0.375, 0.875, 0.1399], ["Ge", 0.625, 0.125, 0.1399], ["Ge", 0.875, 0.375, 0.1399], ["Ge", 0.625, 0.625, 0.1399], ["Ge", 0.875, 0.875, 0.1399], ["Ge", 0.0012, 0.9992, 0.0928], ["Ge", 0.2494, 0.2493, 0.095], ["Ge", 0.9946, 0.5038, 0.093], ["Ge", 0.2532, 0.7495, 0.0908], ["Ge", 0.4988, 0.0046, 0.0937], ["Ge", 0.7545, 0.251, 0.0903], ["Ge", 0.505, 0.4986, 0.0909], ["Ge", 0.7521, 0.7499, 0.0918], ["Ge", 0.1233, 0.3747, 0.0516], ["Ge", 0.3722, 0.1287, 0.0477], ["Ge", 0.131, 0.8833, 0.0448], ["Ge", 0.3826, 0.6253, 0.0431], ["Ge", 0.6342, 0.3791, 0.0415], ["Ge", 0.8852, 0.1257, 0.0441], ["Ge", 0.6313, 0.8872, 0.0481], ["Ge", 0.8806, 0.6312, 0.0418], ["Ge", 0.0319, 0.2388, 0.0013], ["Ge", 0.2661, 0.9987, 0.9962], ["Ge", 0.0044, 0.7672, 0.998], ["Ge", 0.2293, 0.5087, 0.0051], ["Ge", 0.495, 0.2525, 0.0031], ["Ge", 0.7762, 0.9823, 0.9983], ["Ge", 0.5043, 0.7719, 0.0027], ["Ge", 0.7327, 0.5353, 0.9939], ["O", 0.0335, 0.7712, 0.9393], ["O", 0.4194, 0.1332, 0.715], ["Hf", 0.1632, 0.1413, 0.9031], ["O", 0.3223, 0.9102, 0.7101], ["O", 0.6586, 0.3658, 0.8228], ["Hf", 0.0463, 0.7451, 0.689], ["O", 0.353, 0.394, 0.4886], ["O", 0.2689, 0.0845, 0.6536], ["O", 0.2713, 0.6688, 0.5094], ["O", 0.2173, 0.2194, 0.5212], ["Hf", 0.0345, 0.6246, 0.5751], ["Hf", 0.7431, 0.2115, 0.8028], ["Hf", 0.5902, 0.4233, 0.6395], ["O", 0.5824, 0.5804, 0.5976], ["O", 0.7589, 0.5308, 0.935], ["Hf", 0.2767, 0.4097, 0.7701], ["O", 0.2009, 0.2924, 0.6215], ["Y", 0.912, 0.8996, 0.9053], ["O", 0.4669, 0.4261, 0.7575], ["Hf", 0.7687, 0.1824, 0.6964], ["O", 0.4645, 0.6594, 0.7821], ["Hf", 0.1551, 0.6365, 0.9221], ["O", 0.4084, 0.3441, 0.9705], ["Hf", 0.0254, 0.9368, 0.5896], ["Hf", 0.3549, 0.2428, 0.66], ["Hf", 0.0051, 0.1989, 0.7536], ["O", 0.1467, 0.1658, 0.9722], ["Hf", 0.4079, 0.1616, 0.8458], ["O", 0.0726, 0.9069, 0.6579], ["O", 0.4073, 0.1799, 0.5961], ["O", 0.719, 0.6675, 0.5062], ["O", 0.7069, 0.2905, 0.6489], ["O", 0.9107, 0.3007, 0.705], ["Hf", 0.566, 0.5159, 0.8006], ["O", 0.0148, 0.5739, 0.5133], ["O", 0.6548, 0.0458, 0.6917], ["O", 0.8414, 0.1154, 0.7566], ["O", 0.0667, 0.106, 0.6022], ["Hf", 0.2257, 0.1471, 0.5805], ["O", 0.5183, 0.9254, 0.639], ["O", 0.0193, 0.883, 0.8446], ["O", 0.2182, 0.4604, 0.9498], ["O", 0.5004, 0.0555, 0.5128], ["Hf", 0.0395, 0.4168, 0.8298], ["O", 0.5237, 0.2661, 0.8858], ["O", 0.5384, 0.8108, 0.9456], ["Y", 0.3162, 0.7285, 0.7347], ["Y", 0.8425, 0.4814, 0.7383], ["Hf", 0.5062, 0.2575, 0.7494], ["O", 0.7485, 0.0087, 0.9406], ["O", 0.4904, 0.7071, 0.6831], ["O", 0.7584, 0.2009, 0.523], ["O", 0.6839, 0.2889, 0.743], ["Hf", 0.0267, 0.2738, 0.6449], ["Hf", 0.8011, 0.6612, 0.6438], ["O", 0.5496, 0.8748, 0.7485], ["Hf", 0.6225, 0.6708, 0.9134], ["O", 0.9105, 0.6332, 0.703], ["Hf", 0.66, 0.3979, 0.8903], ["O", 0.7056, 0.529, 0.6728], ["O", 0.3912, 0.4382, 0.6282], ["O", 0.6745, 0.5697, 0.8567], ["Hf", 0.3, 0.8089, 0.5516], ["O", 0.2984, 0.258, 0.8869], ["O", 0.2685, 0.3391, 0.7043], ["O", 0.3577, 0.2527, 0.793], ["O", 0.9675, 0.7163, 0.6279], ["O", 0.9023, 0.3039, 0.798], ["O", 0.2453, 0.048, 0.8494], ["O", 0.4877, 0.7457, 0.8728], ["O", 0.2686, 0.784, 0.8044], ["O", 0.3566, 0.6838, 0.5934], ["O", 0.8371, 0.1066, 0.6427], ["O", 0.171, 0.5315, 0.5925], ["O", 0.7873, 0.7409, 0.8941], ["O", 0.4772, 0.8479, 0.5623], ["O", 0.9446, 0.3046, 0.9611], ["O", 0.7677, 0.1446, 0.864], ["Hf", 0.15, 0.9179, 0.8083], ["O", 0.1158, 0.0559, 0.7662], ["O", 0.2686, 0.0135, 0.9367], ["Hf", 0.6951, 0.5352, 0.5475], ["O", 0.8623, 0.9184, 0.5968], ["O", 0.0383, 0.9912, 0.5249], ["O", 0.6597, 0.3744, 0.5773], ["O", 0.1374, 0.6353, 0.9899], ["O", 0.4854, 0.0252, 0.8857], ["O", 0.8859, 0.8771, 0.9832], ["O", 0.5228, 0.5211, 0.517], ["Hf", 0.1691, 0.0027, 0.6994], ["O", 0.7232, 0.2716, 0.9305], ["Hf", 0.6267, 0.1228, 0.9141], ["O", 0.2584, 0.7815, 0.8945], ["Hf", 0.6175, 0.7279, 0.7279], ["O", 0.865, 0.8609, 0.4868], ["O", 0.1964, 0.5011, 0.8191], ["O", 0.6901, 0.7771, 0.6107], ["Y", 0.3488, 0.5104, 0.5614], ["O", 0.4321, 0.4872, 0.8427], ["O", 0.5556, 0.1337, 0.9726], ["Hf", 0.357, 0.6639, 0.8424], ["O", 0.8515, 0.4032, 0.8755], ["O", 0.1156, 0.8345, 0.741], ["O", 0.1127, 0.3302, 0.7759], ["O", 0.9174, 0.302, 0.5962], ["O", 0.6295, 0.6537, 0.9842], ["O", 0.2888, 0.9813, 0.5699], ["O", 0.9918, 0.0843, 0.9073], ["Hf", 0.3928, 0.8834, 0.9141], ["Hf", 0.725, 0.952, 0.6357], ["Hf", 0.4851, 0.0265, 0.5762], ["Hf", 0.7655, 0.2246, 0.5893], ["O", 0.1908, 0.6718, 0.6716], ["O", 0.0601, 0.2828, 0.8747], ["O", 0.6917, 0.5912, 0.7607], ["O", 0.2631, 0.5455, 0.7292], ["O", 0.3682, 0.8725, 0.9839], ["O", 0.5361, 0.5018, 0.9203], ["O", 0.7386, 0.7996, 0.6885], ["O", 0.51, 0.3114, 0.6822], ["O", 0.3506, 0.8701, 0.4839], ["O", 0.0612, 0.4394, 0.6653], ["Hf", 0.8584, 0.5844, 0.8687], ["O", 0.84, 0.574, 0.5848], ["O", 0.9171, 0.5431, 0.8076], ["O", 0.068, 0.152, 0.6935], ["O", 0.12, 0.7845, 0.5677], ["O", 0.5628, 0.1509, 0.8019], ["O", 0.8307, 0.4182, 0.4917], ["O", 0.3076, 0.5764, 0.8971], ["Hf", 0.8962, 0.2424, 0.9036], ["Hf", 0.3753, 0.4144, 0.9108], ["Hf", 0.2232, 0.49, 0.6635], ["O", 0.0314, 0.5615, 0.8852], ["Hf", 0.5155, 0.7443, 0.6165], ["Hf", 0.486, 0.9759, 0.7021], ["O", 0.6522, 0.0675, 0.5918]]}, "definitions": "The barrier for holes is the channel's valence edge less the insulator's, and that for electrons is the insulator's conduction edge less the channel's. By our own rule, the glass's valence edge passes over one filled level for every 20 anions, which in oxides usually puts it 0.2 to 0.7 eV under the highest, and with nitrogen can put it further. Its conduction edge passes over up to as many empty levels that are spread over fewer than ten atoms.", "run_times": ["r²SCAN and HSE06 on the channel's crystal in our DFT code (8 atoms): 44 s on 16 vCPUs (Intel Xeon).", "melt, quench and vibrations of the glass with PET-MAD, 6 runs (106 atoms): 2,317 to 2,906 s each on 4 vCPUs (AMD EPYC).", "r²SCAN relaxation of the glass in our DFT code, 6 runs (106 atoms): 122 to 735 s each on 16 vCPUs (AMD EPYC, Intel Xeon).", "levels of the glass in our DFT code, once with HSE06 and twice with dielectric-dependent PBE0, 6 runs (106 atoms): 489 to 1,132 s each on 16 vCPUs (AMD EPYC, Intel Xeon).", "melt and quench of the insulator on the channel with PET-MAD, 10 runs (225 atoms): 771 to 1,167 s each on 16 vCPUs (AMD EPYC, Intel Xeon).", "r²SCAN relaxation of the stack in our DFT code, 10 runs (225 atoms): 442 to 1,958 s each on 16 vCPUs (AMD EPYC, Intel Xeon)."]}